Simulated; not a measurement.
{"formula": "Ir", "space_group": "P4_2/mnm", "property": "optical response and colour of a metal", "method": {"name": "r²SCAN", "program": "dft", "known_error": "In our tests on 21 metals, its reflectance near 633 nm missed the measured one by 4 percentage points in the median, but by 19 to 28 in copper, TiN and AuAl₂, and in an earlier test by 38 in VN."}, "notes": ["The spectrum is that of independent particles, without local fields or spin–orbit coupling. The free electrons' damping isn't calculated, but taken as 0.1 eV. The transitions between bands are smeared by 0.1 eV, and their lifetimes, which would smooth peaks and dips, are left out.", "A reflectance is a flat surface's at normal incidence, and the colour is that of its mirror reflection in daylight. They and ε are means over polarisations. The film is free-standing and has that mean ε, and the sunlight is AM1.5G. The sphere is far smaller than the wavelength, and a value for a range is a mean over photon energy.", "The lowest plasmon is taken as the first energy at which ε₁ rises through zero with an ε₂ under 2, or under 5 if that zero is sharp. The strongest peak of energy loss can lie far higher. Over 8 eV ε₁ often grazes zero, so the plasmon can be many eV wide, and another zero could have counted. Its energy hasn't been tested against measurement."], "caution": "The crystal's structure or ground state is in some doubt; see the notes after the results.", "values": {"unscreened_plasma_energy_of_free_electrons_eV": 6.62, "least_unscreened_plasma_energy_over_polarisations_eV": 6.15, "polarisation_of_plasmon_and_onset": "along c", "lowest_plasmon_eV": 8.23, "interband_onset_eV": null, "reflectance_percent": {"450 nm": 70, "550 nm": 74, "633 nm": 74, "650 nm": 75}, "permittivity_at_633_nm": {"ε1": -22, "ε2": 46}, "interband_ε2": {"0.5 eV": 84, "0.75 eV": 81, "1 eV": 100, "1.25 eV": 86, "1.5 eV": 67, "2 eV": 45, "3 eV": 21, "5 eV": 8.4}, "plasmonic_quality_−ε1/ε2_at_633_nm": 0.47, "colour_CIELAB": {"L*": 89, "a*": 0, "b*": 3, "C*": 3}, "sunlight_absorbed_by_an_opaque_piece_percent": 25, "daylight_through_a_10_nm_film_percent": 9, "width_of_hyperbolic_range_eV": 0.0, "absorption_of_a_small_sphere_in_water_um2_per_um3": {"400 to 700 nm": 7.7, "700 to 1350 nm": 1.8}, "mean_interband_ε2_from_800_to_2500_nm": 84}, "structure": {"cell": {"a": 4.628, "c": 2.694}, "sites": [["Ir", "4f", 0.2027, 0.2027, 0]], "relaxed_in": "r²SCAN", "starting_structure": "a calculated one from the Alexandria database"}, "ground_state": {"method": "r²SCAN", "program": "dft", "energy_above_hull_meV_per_atom": 153, "magnetic_order": "none"}, "notes_on_the_results": {"notes": ["The free electrons' plasma energy is 6.62 eV (6.2 across c and 7.5 along c). The plasmon is given for light polarised along c, where the crystal conducts best. With the transitions between bands, the lowest plasmon lies at 8.23 eV, where that polarisation's ε₁ rises through zero and ε₂, with the free electrons' part, is 2.7. With such a loss a zero counts only if its width is under a fifth of its energy, and this one's width is 1.40 eV.", "Up to 8 eV, the mean ε₂ of the transitions between bands has a local peak of 100 at 1.0 eV. For light polarised along c, the ε₂ of the transitions between bands is already over 1 at 0.3 eV, the lowest energy that is looked at, so no onset is given. A clear window, in which it stays under 1 just above the plasmon, is looked for only where the plasmon lies under 5 eV.", "The absorption of a small sphere of it in water has no strong, clear peak between 0.5 and 5 eV, but rises to 36 μm² per μm³ by 5 eV. The sphere's plasmon needs ε₁ near −3.5 and a small ε₂.", "From 0.73 eV to 0.97 eV, ε₁ is negative for one polarisation and positive for another. But to count as hyperbolic it has to be larger in size than ε₂ in both, and no such range is 0.05 eV wide. Within that stretch it comes nearest at 0.84 eV, where ε is 8.8 + 102i across c and −15 + 81i along c.", "The remaining notes are on the crystal's structure and ground state.", "Another structure of this formula, a measured one (COD 9008470) in space group Fm-3m, lies 153 meV per atom below the crystal."]}, "run_times": {"this_property": ["r²SCAN single point with independent-particle optics (4 atoms, 980 k-points, 490-point k-mesh for the optics, 77 bands, k·p interpolation between the k-points): 57 s on 4 vCPUs (Intel Xeon)."]}}